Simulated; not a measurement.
{"property": "capture of carriers at a defect's level", "host": "α-quartz SiO₂", "formula": "SiO2", "space_group": "P3_221", "defect": "C on a site of Si next to a vacancy of O", "symbol": "C_Si–v_O", "level": "(-2/-3)", "method": "Every value is calculated by DFT, and not measured, in our plane-wave PAW DFT code. Each is under its method's name: the screened hybrid HSE06; DD-r²SCAN, which is r²SCAN with a share of 1/ε∞ = 0.417 of unscreened exact exchange; the middle-range hybrid HISS; or plain r²SCAN, whose gap is too narrow. The cell has 144 sites, on r²SCAN's lattice, with one mean-value k-point and smooth cutoffs centred on 510 eV (HSE06 and HISS) and 540 eV (DD-r²SCAN and r²SCAN). Each charge's start came from a search of many sites, shapes and spins in r²SCAN and HSE06, on an earlier build. HSE06 relaxed those starts. To find two states that a downhill path joins, one charge's structure is then given the other charge and relaxed. Each method relaxed both states at those spins, and followed each along the line through the minima, with closed shells kept unpolarised. Lower electronic states were searched for at both minima's structures, and not at the other points. The points take a looser SCF tolerance than the default, which moved a test's energy by under 0.2 meV. Where the carrier leaves its orbital on the defect, the difference of the two curves is extended as a straight line. Levels have Kumagai and Oba's correction (Phys. Rev. B 89, 195205), and count from that method's own band edges. The ions beyond the cell are added, as a second vibration that a point charge displaces, to the relaxation energies, Huang–Rhys factors, light, barriers and cross-sections. Cross-sections follow Alkauskas, Yan and Van de Walle (Phys. Rev. B 90, 075202), on each method's anharmonic curves. All take HSE06's electron–phonon coupling with the bands within 26 meV of the edge, uncorrected for the cell's charge, and a point charge's Sommerfeld factor at HSE06's harmonic mean mass. That analysis is by our own code. There is no spin–orbit coupling, dispersion term, vibrational entropy or narrowing of the gap by vibrations.", "lab_check": {"result": "This kind missed most of the marks that were set before it was compared with measurements. Only its levels passed. The figures are HSE06's, mostly for Si, Ge and GaN, and no gate oxide or silicon nitride was checked.", "levels": "Passed in HSE06 and DD-r²SCAN, and missed in the other two. 55 of 57 were found, and missed by 0.13 eV on average (10% of the gap), and by up to 0.67. DD-r²SCAN's missed by 0.13, HISS's by 0.18 and r²SCAN's by 0.28. Differences within a host missed by 0.14 eV, which is 90% of their mean size, though those over 0.2 eV had the right sign in 93% of pairs. The only three in oxides (Ga₂O₃ and ZnO) were all about 0.4 eV too shallow (34 to 71% of their depth). HSE06's gaps of GaN and AlN are 8% too narrow, and the other hybrids' 5 to 16% too wide. Oxides' gaps may be further off.", "relaxation_energies": "Missed. 20 were too large by 0.17 eV on average (53% of the measured mean), as an offset and not a factor, and the other hybrids' were larger still. In GaN about 0.07 eV of that comes from how the measured ones are defined. Changes within a host were good to 28%, and those over 0.1 eV had the right sign in 96% of pairs. Ten phonon energies were 37% too low, largely as they leave out the ions beyond the cell.", "light": "Missed. All 16 energies were too low, by 0.45 eV on average (17%; DD-r²SCAN's missed by 12% and HISS's by 11%) and by up to 1.3 in ZnO, though changes over 0.2 eV within a host all had the right sign. Ten widths in GaN were within 11% on average, but their order was unreliable.", "cross_sections": "Missed badly. 30 of 44 got a value. The 16 that release under three times their relaxation energy were off by a median factor of 10, and by up to 10⁵. The other 14 were off by a median factor of about 6,000, and by up to 10¹⁰ or more, nearly all too low, as were all 7 at attractive centres.", "barriers": "Missed. The cross-sections' own had a value for only 11, which missed by 0.02 eV on average, or as much as their size. Of the 16 classical barriers on the curves, 8 were under 0.1 eV, and the rest were 0.12 to 2.3 eV. So a high barrier or a small cross-section here doesn't show that the real capture is slow."}, "known_error": "A random sample, of 69 levels of 25 defects, was repeated in HSE06 in a cell about twice as large, at one k-point. In gaps over 2 eV the levels moved by 0.3% of the gap on average, the relaxation energies by 1.5% of their mean and the barriers by 5% of theirs. In narrower gaps those were 1.3%, 7% and 27%, the last mostly in a few cases. Cross-sections typically moved under twofold, but at worst by over 10⁵ (in Ge). By the later, fuller set of those repeats, about one in nine distances between the minima, and one in seven Huang–Rhys factors, moved by 10% or more. Searching 26 crossings in all coordinates changed their barriers by about 20% of their mean, and lowered 5 by over 0.1 eV. In a small cell, VASP's HSE06 repeated 172 sums of the two relaxation energies to 0.3% of their mean in the wider gaps, and to 0.5% in the narrower. In one more it ended in another electronic state, and was 55% higher. A barrier that rests on an extended curve is rough. Searching 61 defects again, with three times the random moves, found a lower state at 7 of their 183 stable charges (4%).", "definitions": "Q is the mass-weighted distance along the straight line from the higher charge's minimum (x = 0) to the lower's (x = 1). A charge's relaxation energy is its energy at the other's structure above its own minimum. Its phonon energy is from the cell's curvature along Q about that minimum, and its Huang–Rhys factor counts the phonons in its relaxation. A barrier on the curves is the least classical energy at which the two states meet, with the carrier at its band's edge. Tunnelling or a crossing off the line can make a real activation energy far lower, and a repulsive centre's field adds to it. Marcus's is (released − λ)²/4λ, for the mean relaxation energy λ, where the two are within twofold. A capture is inverted if it releases more than the final charge's relaxation energy. Light's energies are vertical ones, between the level and that band's edge. They're given where they lie in the gap and both charges keep the carrier on the defect, and don't show that it glows. A width is at half height, for a Gaussian. It takes one vibration along the line for all those in the cell, and so is narrower than they would give wherever soft and stiff ones both take part. A cross-section is for direct capture by many phonons alone, into one final structure, and is the coefficient over √(3kT/m), with the density-of-states mass. It leaves out capture through excited or hydrogen-like states, other vibrations, Auger capture and light, so a real one can be far larger. The carrier is taken to be in its band, though many oxides trap holes by themselves. A host's atom between the sites, with an empty site beside it, has sometimes just swung aside by about 1 Å, with its bonds whole. A small v is a vacancy.", "notes_with_values_in_HSE06_unless_they_name_another_method": ["Some of these results are doubtful; see the notes after them."], "band_gap_eV": {"HSE06": 7.82, "DD-r²SCAN": 10.58, "HISS": 8.97, "r²SCAN": 6.61}, "level_above_valence_band_eV": {"HSE06": 7.49, "DD-r²SCAN": 9.22, "HISS": 8.33, "r²SCAN": 6.38}, "distance_between_the_minima_u½Å": {"HSE06": 13.5, "DD-r²SCAN": 14.76, "HISS": 14.55, "r²SCAN": 12.83}, "longest_move_of_an_atom_Å": {"HSE06": 1.67, "DD-r²SCAN": 1.74, "HISS": 1.75, "r²SCAN": 1.61}, "part_of_each_relaxation_energy_from_ions_beyond_the_cell_eV": 0.33, "states": [{"charge": -2, "net_spin_μB": 0, "structure_in_HSE06": "One O lies between the sites, with 1 C at 1.47 Å and 1 Si at 1.60 Å. One C lies between the sites, with 2 O at 1.39 to 1.47 Å and 2 Si at 1.92 to 2.23 Å. A 2-fold site of O is empty, 2.27 Å from the O and 1.80 Å from the C. A 4-fold site of Si is empty, 1.69 Å from the O and 1.76 Å from the C. A 2-fold site of O is empty, 1.35 Å from the O and 2.55 Å from the C. Those two atoms are 1.47 Å apart.", "relaxation_energy_eV": {"HSE06": 2.55, "DD-r²SCAN": 2.74, "HISS": 2.78, "r²SCAN": 2.24}, "phonon_energy_meV": {"HSE06": 43, "DD-r²SCAN": 40, "HISS": 41, "r²SCAN": 42}, "Huang_Rhys_factor": {"HSE06": 55.0, "DD-r²SCAN": 62.0, "HISS": 62.0, "r²SCAN": 48.0}}, {"charge": -3, "net_spin_μB": 1, "structure_in_HSE06": "One C lies between the sites, with 1 O at 1.35 Å and 2 Si at 1.83 to 1.99 Å. A 2-fold site of O is empty, 2.04 Å from the C. A 4-fold site of Si is empty, 2.19 Å from the C. The two empty sites are 1.61 Å apart.", "relaxation_is_a_rough_one_from_an_extended_curve_in": "HSE06, DD-r²SCAN, HISS and r²SCAN", "relaxation_energy_eV": {"HSE06": 4.04, "DD-r²SCAN": 4.67, "HISS": 4.56, "r²SCAN": 3.48}, "phonon_energy_meV": {"HSE06": 20, "DD-r²SCAN": 20, "HISS": 20, "r²SCAN": 20}, "Huang_Rhys_factor": {"HSE06": 190.0, "DD-r²SCAN": 220.0, "HISS": 210.0, "r²SCAN": 160.0}}], "electron_capture": {"reaction": "C_Si–v_O(-2) + e⁻ → C_Si–v_O(-3)", "centre": "repulsive", "energy_released_eV": {"HSE06": 0.34, "DD-r²SCAN": 1.36, "HISS": 0.64, "r²SCAN": 0.22}, "Marcus's_barrier_eV": {"HSE06": 0.66, "DD-r²SCAN": 0.37, "HISS": 0.62, "r²SCAN": 0.61}, "absorbed_light_that_frees_the_carrier_eV": {"HSE06": 2.88, "DD-r²SCAN": 4.1, "HISS": 3.42, "r²SCAN": 2.47}, "doubts_on_the_cross_section": "A point charge overstates the repulsion of so heavy or weakly screened a carrier.", "direct_multiphonon_cross_section_at_300_K_cm²": {"HSE06": "under 1e-24", "DD-r²SCAN": "under 1e-24", "HISS": "under 1e-24", "r²SCAN": "under 1e-24"}, "in_HSE06": {"coupling_eV_per_u½Å": 0.012, "coupling_taken_at": "C_Si–v_O(-3)", "Sommerfeld_factor_at_300_K": 1.3e-08}}, "hole_capture": {"reaction": "C_Si–v_O(-3) + h⁺ → C_Si–v_O(-2)", "centre": "attractive", "energy_released_eV": {"HSE06": 7.49, "DD-r²SCAN": 9.22, "HISS": 8.33, "r²SCAN": 6.38}, "barrier_on_the_curves_eV": {"HSE06": "not found, as the level stops moving", "DD-r²SCAN": "not found, as the level stops moving", "HISS": "not found, as the level stops moving", "r²SCAN": "not found, as the level stops moving"}, "Marcus's_barrier_eV": {"HSE06": 1.34, "DD-r²SCAN": 2.05, "HISS": 1.48, "r²SCAN": 1.08}, "emitted_light_eV": {"HSE06": 4.94, "DD-r²SCAN": 6.48, "HISS": 5.55, "r²SCAN": 4.14}, "no_cross_section": "No usable electron–phonon coupling was obtained."}, "agreement_between_methods": {"the_level_lies": {"in the gap's upper half": "HSE06, DD-r²SCAN, HISS and r²SCAN"}, "the_electron's_capture_is": {"not inverted": "HSE06, DD-r²SCAN, HISS and r²SCAN"}, "the_hole's_capture_is": {"inverted": "HSE06, DD-r²SCAN, HISS and r²SCAN"}, "range_of_λ_among_the_hybrids_as_percent_of_its_mean": 12}, "atoms_in_HSE06": {"orbital_that_takes_the_carrier": "By Löwdin's projections at x = 0.5 and one k-point, which can make like atoms differ, it has 61% on C1 (mostly p), 11% on O2 (mostly p) and 10% on O1 (mostly p), and 0% on the half of the atoms that is furthest from the defect.", "bonds_and_near_distances_that_change_most_Å_from_-2_to_-3": ["O1–C1 1.468 → 3.467", "Si3–C1 2.231 → 1.990", "Si1–C1 1.919 → 1.829", "Si2–O1 1.598 → 1.525", "Si2–O5 1.620 → 1.675", "O6–Si2 1.617 → 1.667"], "columns": "atom | place at x = 0, in Å from the defect's middle | move to x = 1, in Å | moments at x = 0 and 1, in μB | Bader charges likewise", "nearest_atoms": ["O1 | -0.77 -0.55 0.14 | 0.70 -0.13 1.51 | 0.00 0.00 | -1.44 -1.60", "C1 | -0.25 -0.20 -1.19 | 0.06 0.07 -0.58 | 0.00 0.58 | -0.05 -0.76", "Si1 | -0.48 1.66 -1.58 | -0.10 -0.01 -0.19 | 0.00 0.10 | 3.13 3.15", "O3 | 2.38 0.45 0.80 | 0.46 -0.16 -0.42 | 0.00 0.00 | -1.61 -1.60", "O4 | -0.99 2.74 -0.47 | -0.17 -0.08 -0.15 | 0.00 0.00 | -1.69 -1.69", "O5 | -1.09 0.75 2.62 | -0.58 0.08 0.56 | 0.00 0.00 | -1.68 -1.68", "Si3 | -1.49 -0.25 -3.04 | 0.04 -0.02 -0.27 | 0.00 0.04 | 3.25 3.27", "O6 | -3.00 0.44 0.93 | 0.42 -0.28 -0.09 | 0.00 0.01 | -1.68 -1.68"]}, "curves_in_HSE06": {"columns": "x | Q in u½Å | the cell's energy in eV above its own minimum, of C_Si–v_O(-2) | of C_Si–v_O(-3). Brackets mark a point that the curve leaves out, as one charge's electrons are changing their state there or before it, and a dash one that wasn't obtained.", "points": ["-0.21 | -2.85 | 2.630 | (4.731)", "-0.16 | -2.22 | 1.432 | (3.551)", "-0.12 | -1.56 | 0.623 | (2.756)", "-0.08 | -1.11 | 0.286 | (2.427)", "0.00 | 0.00 | 0.000 | (2.155)", "0.10 | 1.35 | 0.246 | (2.400)", "0.20 | 2.70 | 0.724 | 2.295", "0.30 | 4.05 | 1.206 | 1.781", "0.40 | 5.40 | 1.601 | 1.407", "0.50 | 6.75 | 1.874 | 1.103", "0.60 | 8.10 | 2.025 | 0.816", "0.70 | 9.45 | 2.079 | 0.534", "0.80 | 10.80 | 2.084 | 0.275", "0.90 | 12.15 | 2.104 | 0.078", "1.00 | 13.50 | 2.214 | 0.000", "1.14 | 15.36 | 2.644 | 0.193", "1.24 | 16.71 | 3.245 | 0.627", "1.35 | 18.16 | 4.216 | 1.422"]}, "host_crystal": {"primitive_cell_Å": ["4.9192 0.0000 0.0000", "-2.4596 4.2602 0.0000", "0.0000 0.0000 5.4160"], "supercell_matrix": [[-2, 1, 0], [-2, -3, 0], [2, 1, 2]], "nearest_image_Å": 13, "means_over_directions_in_r²SCAN": {"optical_permittivity": 2.4, "static_permittivity": 4.5, "mean_longitudinal_optical_phonon_meV": 124}, "masses_of_one_band_and_valley_in_HSE06": {"electron": {"density_of_states": 0.49, "harmonic_mean": 0.49}, "hole": {"density_of_states": 4.2, "harmonic_mean": 3.0}}}, "notes_on_the_results": {"notes_with_values_in_HSE06_unless_they_name_another_method": ["This C_Si–v_O(-2) lies 0.26 eV above the lowest that was found at that charge, and so is metastable. The level between the two charges' lowest states is at 7.75 eV from the valence band's edge.", "In C_Si–v_O(-2), C has left its site.", "In C_Si–v_O(-3), C has left its site.", "In HSE06, DD-r²SCAN, HISS and r²SCAN the charge correction of C_Si–v_O(-3) is large or fits poorly, so the level is less sure.", "In HSE06, DD-r²SCAN, HISS and r²SCAN the level stops moving along the line before it reaches the valence band. An excited state, which an extended curve may follow, or other motions could still take it there, so this doesn't show that holes are captured slowly.", "In HSE06, DD-r²SCAN, HISS and r²SCAN an atom moves by over 0.6 Å, so one straight vibration describes the change only roughly.", "A level that involves a strongly relaxed state can depend on the cell. "]}, "run_times": ["HSE06 relaxation and search for lower electronic states in our DFT code, 4 runs (143 atoms): 17 to 30 s each on one H100.", "HSE06 in our DFT code: both charges' relaxations, the points of both curves, and the searches for lower electronic states (143 atoms): 198 s on one H100.", "HSE06 relaxation of the perfect supercell, and band edges in the primitive cell, in our DFT code (144 atoms): 15 s on one H200.", "HSE06 electron–phonon couplings with the band edges in our DFT code (143 atoms): 76 s on one H100.", "DD-r²SCAN in our DFT code: both charges' relaxations, the points of both curves, and the searches for lower electronic states (143 atoms): 261 s on one H100.", "DD-r²SCAN relaxation of the perfect supercell, and band edges in the primitive cell, in our DFT code (144 atoms): 14 s on one H200.", "HISS in our DFT code: both charges' relaxations, the points of both curves, and the searches for lower electronic states (143 atoms): 242 s on one H100.", "HISS relaxation of the perfect supercell, and band edges in the primitive cell, in our DFT code (144 atoms): 24 s on one H200.", "r²SCAN in our DFT code: both charges' relaxations, the points of both curves, and the searches for lower electronic states (143 atoms): 867 s on 32 vCPUs (AMD EPYC 9755).", "r²SCAN relaxation of the perfect supercell, and band edges in the primitive cell, in our DFT code (144 atoms): 10 s on 32 vCPUs (AMD EPYC)."]}